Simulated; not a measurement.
{"formula": "Co2Sc2O7", "space_group": "I4_1/a", "property": "relaxed structure and formation energy", "method": {"name": "r²SCAN+U (U = 2.3 eV on Co)", "program": "dft", "known_error": "On oxides and halides with a U in our tests, it missed measured formation enthalpies by 0.03 eV per atom and volumes by 1% on average. Its competing phases and elements may have used one too. Put on one zero, their energies agreed within 0.13 meV per atom in nine of ten, but about one magnetic run in fifty ended in another state."}, "notes": ["A learned potential took the relaxation's first steps, and DFT finished it. No distortion of lower symmetry was looked for, except any that an order of spins or orbitals brings, so the crystal may be unstable against one.", "The hull is built from a list of measured and predicted phases of these elements, in the same method. Most of those were relaxed by a learned potential and then loosely by DFT, which in a few left the potential's cell as it was.", "The energies of the metals with a U, and of O₂, F₂ and Cl₂, each have a shift that is fitted to measured formation enthalpies.", "A label such as O1 counts that element's sites, in the structure's order.", "The formation energy is relative to Co's fitted energy, hcp Sc (ferromagnetic in r²SCAN, unlike the real metal; the moments lower that metal by about 40 meV per Sc atom) and O₂'s fitted energy.", "In our tests on oxides, the gap in r²SCAN with a U missed measured ones by 0.5 eV on average, and was about as often too wide as too narrow.", "r²SCAN+U can choose the wrong magnetic order, or give one to a crystal that really has none.", "With a U, an order of the d orbitals can distort a crystal far more than it really does."], "caution": "Some of these results are doubtful; see the notes after them.", "structure": {"origin_choice": 2, "cell": {"a": 6.701, "c": 9.494}, "sites": [["Co", "8c", 0, 0, 0], ["Sc", "8d", 0, 0, 0.5], ["O", "4b", 0, 0.25, 0.625], ["O", "8e", 0, 0.25, 0.3335], ["O", "16f", 0.2087, 0.0404, 0.1281]], "relaxed_in": "r²SCAN+U (U = 2.3 eV on Co)", "before_relaxation": {"source": "a guess, made by putting other elements into another crystal's structure, and relaxing or resizing it with learned potentials", "space_group": "Fd-3m", "origin_choice": 2, "cell": {"a": 9.472}, "sites": [["Co", "16c", 0, 0, 0], ["Sc", "16d", 0.5, 0.5, 0.5], ["O", "8b", 0.375, 0.375, 0.375], ["O", "48f", 0.3322, 0.125, 0.125]]}}, "values": {"formation_energy_eV_per_atom": -2.282, "energy_above_hull_meV_per_atom": 67, "band_gap_eV": 1.3, "gap_is_direct": false, "least_direct_gap_eV": 1.46, "density_g_per_cm3": 4.98, "volume_Å3_per_atom": 9.69, "magnetic_order": "antiferromagnetic", "kind_of_order_is_decided_in_this_method": true, "net_moment_μB_per_formula_unit": 0.0, "dimensions_of_bonding": 3, "is_polar": false, "nearest_neighbours_Å": {"Co–O": 1.84, "Sc–O": 2.05}, "neighbours": {"Co": "6 O (2 at 1.84, 2 at 1.85 and 2 at 1.87 Å) [CoO₆ octahedron, angles 82 to 98°]", "Sc": "8 O at 2.05 to 2.32 Å", "O1": "4 Sc at 2.05 Å", "O2": "2 Co at 1.85 Å (129° apart) and 2 Sc at 2.30 Å", "O3": "2 Co at 1.84 and 1.87 Å (129° apart) and 2 Sc at 2.28 and 2.32 Å"}, "shortest_distances_of_other_pairs_Å": {"Co–Co": 3.35, "Co–Sc": 3.35, "Sc–Sc": 3.35}, "lowest_mixture_of_other_formulas": [{"formula": "Sc2O3", "space_group": "Ia-3", "share_of_atoms": 0.455, "formation_energy_eV_per_atom": -3.946, "structure_is_from": "the Materials Project"}, {"formula": "Co3O4", "space_group": "Fd-3m", "share_of_atoms": 0.424, "formation_energy_eV_per_atom": -1.309, "structure_is_from": "the Materials Project"}, {"formula": "O2", "share_of_atoms": 0.121}], "energy_above_that_mixture_meV_per_atom": 67}, "notes_on_the_results": {"notes": ["The crystal's structure is within 0.1 Å of space group Fd-3m.", "The crystal's relaxation began in space group Fd-3m with 22 atoms in the primitive cell, and didn't keep that symmetry.", "Through its 6 O, Co shares edges with 6 Sc, and corners with 6 Co (Co–O–Co 129°). Through its 8 O, Sc shares edges with 6 Co and 6 Sc.", "Another structure of this formula, one built by analogy with a form of Mn₂Sc₂O₇, in space group I4_1/amd, lies 2 meV per atom above the crystal, which counts as a tie, and has nearly the same volume.", "Occupations of the d shells' natural orbitals, out of 1 for each spin, with U = 2.3 eV on Co: Co, majority 1.00, 0.99 × 2, 0.55, 0.54 and minority 0.99, 0.98, 0.46, 0.38, 0.18.", "The electrons with a U may settle in several states, and this is the lowest that a search found in this cell. The orbitals with a U have less symmetry than the starting structure, and the atoms were free to follow.", "The band gap is indirect, from the zone-boundary point k = (0.5, 0.5, 0) to Γ. The least direct gap lies at Γ. Here k is in the reciprocal axes of the conventional cell."]}, "run_times": {"relaxation_and_ground_state": ["The learned potential PET-OMat, first guess at the structure, which DFT may not use (22 atoms): 11 s on 4 vCPUs (AMD EPYC).", "r²SCAN+U single point, 19 runs (22 atoms): from 12 s (48 k-points, light settings) to 51 s (48 k-points, spin-polarised) on 4 vCPUs (AMD EPYC), summing to 10 min.", "r²SCAN+U single point, 13 runs (spin-polarised, light settings): from 15 s (22 atoms, 48 k-points) to 88 s (44 atoms, 60 k-points) on 16 vCPUs (AMD EPYC), summing to 8.0 min.", "r²SCAN+U search for the lowest filling of the orbitals, 4 runs (22 atoms, 16 k-points, spin-polarised, light settings): 2.9 to 11 min each on 4 vCPUs (AMD EPYC), summing to 25 min.", "r²SCAN+U single point (22 atoms, 4×4×4 k-mesh, spin-polarised): 2.4 min on 4 vCPUs (AMD EPYC).", "r²SCAN+U relaxation, 8 runs (22 atoms, spin-polarised): from 28 s (48 k-points, 6 steps) to 96 s (400 k-points, 5 steps) on 16 vCPUs (AMD EPYC), summing to 8.2 min.", "r²SCAN+U single point with band energies, 2 runs (22 atoms, 192 k-points, spin-polarised): 50 s (bands at 14 k-points) and 63 s (bands at 113 k-points) on 16 vCPUs (AMD EPYC).", "Together these used 7.4 vCPU-hours."]}}